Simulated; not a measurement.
{"formula": "Ba3Ga2Se6", "space_group": "C2/c", "property": "spin–orbit splittings at the band edges", "method": {"name": "r²SCAN with spin–orbit coupling", "program": "dft", "known_error": "In our tests on 11 semiconductors with no atom heavier than tellurium, r²SCAN's split-off energies were typically 5% under the measured ones (in Carrier and Wei, arXiv:cond-mat/0403409), while its gaps are usually too narrow, and its spin splittings have had only one test against measurement (Sakano et al., arXiv:1205.3005)."}, "notes": ["The bands, and so the gap, were made self-consistent with spin–orbit coupling, with no atom moved.", "The crystal has an inversion, which with time reversal keeps every level twofold, so no band's spins are split.", "The remaining notes are on the crystal's structure and ground state.", "The gap in r²SCAN+rVV10 is typically 20 to 30% too narrow, by our tests."], "values": {"r²SCAN_gap_without_the_coupling_eV": 2.41, "r²SCAN_gap_with_the_coupling_eV": 2.36, "valence_top_at": "Γ", "conduction_bottom_at": "Γ", "valence_spin_splitting_meV": 0, "valence_spin_splitting_coefficient_α_eV_Å": 0, "conduction_spin_splitting_meV": 0, "conduction_spin_splitting_coefficient_α_eV_Å": 0}, "structure": {"cell": {"a": 9.421, "b": 14.909, "c": 9.4, "beta": 91.62}, "sites": [["Ba", "4e", 0, 0.0368, 0.25], ["Ba", "8f", 0.0918, 0.3594, 0.0126], ["Ga", "8f", 0.1829, 0.1608, 0.5669], ["Se", "8f", 0.0659, 0.1397, 0.9557], ["Se", "8f", 0.178, 0.4559, 0.3309], ["Se", "8f", 0.2242, 0.3075, 0.6732]], "relaxed_in": "r²SCAN+rVV10", "starting_structure": "a guess, made by putting other elements into another crystal's structure, and relaxing or resizing it with learned potentials"}, "ground_state": {"method": "r²SCAN+rVV10", "program": "dft", "energy_above_hull_meV_per_atom": 10, "magnetic_order": "none"}, "notes_on_the_results": {"notes": ["Without the coupling, neither edge is a threefold level that lies clear of the other bands, so no split-off energy is given."]}, "run_times": {"this_property": ["r²SCAN single point (22 atoms, 16 k-points): 22 s on 4 vCPUs (AMD EPYC).", "r²SCAN single point (22 atoms, 63 k-points): 16 s on 16 vCPUs (AMD EPYC).", "r²SCAN single point with band energies (22 atoms, 16 k-points, bands at 51 k-points): 25 s on 16 vCPUs (AMD EPYC).", "r²SCAN single point with band energies (22 atoms, 16 k-points, bands at 5 k-points): 21 s on 4 vCPUs (AMD EPYC).", "r²SCAN+SOC single point with band energies (22 atoms, 16 k-points, with a search for the band edges over many further k-points): 36 s on 16 vCPUs (AMD EPYC).", "Together these used 23 vCPU-minutes."]}}